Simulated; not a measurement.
{"property": "core-level binding energies and their shifts (XPS)", "surface": "Si(100)-(2×1), with one H on each dimer atom", "species": "GeCl4 (germanium tetrachloride), after a reaction on the surface. It is split into Cl3Ge (bonded to the surface's Si) and Cl (bonded to the surface's Si). Within the adsorbate 1 Ge–Cl bond opened. Within the slab 1 Si–Si bond opened.", "structure_from": "r²SCAN+rVV10 in our DFT code relaxed it, after a search with a learned potential. That search was for the whole adsorbate and met this product on the way, so other products may lie lower, and the barrier to it wasn't calculated. In that functional it lies at -0.79 eV from the clean slab and the free adsorbate.", "series": ["Core levels of the products of the adsorption of the compounds MCl4 on Si(100)-(2×1), with one H on each dimer atom, changing the central atom M", "Core levels of the products of the adsorption of GeCl4 on the metals, nitrides and oxides that meet in selective deposition, changing the surface", "Core levels of the products of the adsorption of GeCl4 on Si(100), changing how the surface is ended"], "slab": "The slab was cut from the bulk crystal, with 7 atomic layers and an H-capped back. The lowest 2 layers and their H are held. Here its cell has 56 Si, 24 H, Ge and 4 Cl in all, on 1.18 nm², which makes 0.85 of the added species per nm². This is the flat monohydride, whereas a wafer that was last cleaned in HF is rougher and richer in H.", "definition": "A binding energy is the energy that takes one electron out of that atom's core shell, with the other electrons relaxed and the nuclei held, as in the main line of an X-ray photoelectron spectrum (XPS). It counts from the clean face's vacuum level, with the substrate's own lines held where they are on the clean face, as spectra are aligned in practice. A measured spectrum counts from the sample's Fermi level, and so lies several eV lower, so it's the distances between the lines here, the substrate's included, that compare with one. A shift is this line less the other, so that a positive one is a higher binding energy. Its initial-state part is the change in the depth of the shell's Kohn–Sham level without a hole, and its final-state part is the rest, which is negative where the hole is better screened. Satellites, multiplets and vibrations are left out.", "method": "Plane-wave PAW DFT in VASP 6.6.1, in r²SCAN, HSE06 and PBEsol, all on that one structure, with a cutoff of 450 eV, real-space projectors, Gaussian smearing of 0.05 eV, a shifted 2×2 mesh, and the Coulomb kernel cut off across the vacuum. The PAW files are Si_GW, H, Ge_d and Cl_GW. Each energy is the difference of two self-consistent total energies, with and without the hole (ΔSCF). The hole is spherical and has no spin, and the rest of the core is frozen. The runs have no spin. The electron leaves the slab. Our own classical correction turns the thin slab, with a hole in every cell, into a thick solid with one hole. It treats the hole as a charge in a layered dielectric (after Komsa and Pasquarello, Phys. Rev. Lett. 110, 095505, 2013), whose permittivity is the slab's own answer to a field in r²SCAN. With a hole the bands' fillings are held, with few or no empty bands, so VASP's warnings of too few bands and of their order are expected. The energy is minimised until a step gains under 3 meV, or for at most 16 steps (twice, if those still gain over 30), in PBEsol from the ground state's orbitals, and then in each other functional from the last one's. That aims at the state which grows out of the ground state, though where the hole pulls an empty level down, electrons can drift into it. Ge's 3d shell is in the valence, so a hole in its 3p shell stands in for one in 3d. HSE06 took one point of that mesh, plus r²SCAN's change from there to the whole mesh. Charges are Bader's, from critic2, and count the hole's own. They're only a rough guide to a shift, since a hole makes its atom's basin swell, and the border between two atoms of one element moves easily. So a species' gain of Bader electrons overstates what the hole draws from the slab, most of all where its atom is bonded to the surface. A bond here is a distance within about 0.4 Å of the sum of two covalent radii.", "scale": "The calculation gives only differences, so each functional is made to match one measured line of each element, which no shift depends on: Ge 3d5/2 at 36.85 eV in GeH4 gas (our estimate from the unresolved doublet's 36.9 eV in Perry and Jolly, 1973, on a later calibration); Cl 2p3/2 at 207.39 eV in HCl gas (as given by Beach, 1985); Si 2p3/2 at 107.1 eV in SiH4 gas (our estimate from the 107.3 eV that Ozaki et al., 2016 give for Si 2p, which we take for the doublet's centre).", "known_errors": "Our lab check was on bare and ended faces of Si, Ge, diamond and SiC, small organic molecules on Si and Ge, and bare III–V faces. r²SCAN missed 31 measured shifts between two lines of one element in one sample by 0.12 eV on average, or 25% of their mean size (HSE06 by 0.12 eV and PBEsol by 0.14 eV), and by 0.6 at most, and had the right sign in 24 of the 25 of 0.2 eV or more. It missed 6 distances between lines of unlike elements by 0.17 eV on average, or 0.06% (HSE06 by 0.16 eV and PBEsol by 0.24 eV), and by 0.3 at most. In a change of those from one species or surface to another it missed by 0.23 eV, or 25% of the changes' mean size. That met our own marks. It had no case like this one, with such a species on this sort of substrate, so these values' errors may be larger. On the molecules by which we chose the PAW files, r²SCAN's shifts differed on average from those of all-electron PySCF, whose whole core relaxes, by 0.04 eV for Ge (1%; 5 molecules; 0.10 eV in the final-state part alone), 0.09 eV for Cl (3%; 7 molecules; 0.03 eV in the final-state part alone) and 0.18 eV for Si (7%; 6 molecules; 0.11 eV in the final-state part alone). In tests on a few insulators and semiconductors, a line moved by 0.03 eV on average and 0.16 at most with the holes twice as far apart, at the same coverage (21 holes, in PBEsol); by 0.03 eV on average and 0.10 at most with a thicker slab (9 holes, in PBEsol); by 0.01 eV on average and 0.08 at most with a finer k-mesh (15 holes, in PBEsol); by 0.03 eV on average and 0.13 at most with a cutoff of 600 eV and exact projectors (9 holes, in r²SCAN). No shift of a surface species from a free molecule was checked against measurements, and such a one also has the error of the face's vacuum level. The lines are for this coverage, and include the field of the species in the other cells. In three PBEsol tests outside metals, a quarter of the coverage moved a line by 0.14 to 0.37 eV, or 14 to 27% of the species' change to the vacuum level. A line also depends on its structure: bonds 0.02 Å shorter moved one molecule's Hf 4f by 0.22 eV.", "substrate": {"about": "Its own lines are of a hole on one atom near the clean slab's middle, which is only 4 Å under its outermost atoms, moved by their initial-state shifts to the mean of that element's atoms there.", "binding_energy_eV": {"Si 2p3/2": {"r²SCAN": 103.85, "HSE06": 103.91, "PBEsol": 103.99}}, "standard_deviation_of_those_atoms'_levels_in_r²SCAN_eV": {"Si": 0.17}, "electronic_permittivity_in_the_slab's_middle_in_r²SCAN": 11.4, "change_of_the_vacuum_level_from_the_clean_face's_in_r²SCAN_eV": 0.81}, "lines": [{"line": "Ge 3d5/2", "atom": "Ge1", "which_is": "Ge in Cl3Ge, bonded to 3 Cl, and to Si of the surface", "atoms_like_it_with_itself": 1, "bond_lengths_ang": {"Cl": [2.15, 2.15, 2.17], "surface Si": [2.41]}, "height_over_the_clean_face's_outermost_heavy_atom_ang": 2.4, "binding_energy_eV": {"r²SCAN": 36.0, "HSE06": 36.13, "PBEsol": 35.87}, "shifts": [{"from": "free GeCl4's Ge bonded to 4 Cl", "eV": {"r²SCAN": -3.42, "HSE06": -3.39, "PBEsol": -3.39}, "initial-state_part_in_r²SCAN_eV": -1.53, "final-state_part_in_r²SCAN_eV": -1.89}], "in_r²SCAN": {"bader_charge_without_and_with_the_hole_e": [1.21, 1.17], "species'_gain_of_bader_electrons_with_the_hole": 0.5, "correction_for_the_hole's_images_already_included_eV": 2.85}}, {"line": "Cl 2p3/2", "atom": "Cl2", "which_is": "Cl, bonded to Si of the surface", "atoms_like_it_with_itself": 1, "bond_lengths_ang": {"surface Si": [2.08]}, "height_over_the_clean_face's_outermost_heavy_atom_ang": 1.7, "binding_energy_eV": {"r²SCAN": 203.87, "HSE06": 203.83, "PBEsol": 203.82}, "shifts": [{"from": "free GeCl4's Cl bonded to Ge", "eV": {"r²SCAN": -2.65, "HSE06": -2.7, "PBEsol": -2.69}, "initial-state_part_in_r²SCAN_eV": -0.83, "final-state_part_in_r²SCAN_eV": -1.82}], "in_r²SCAN": {"bader_charge_without_and_with_the_hole_e": [-0.76, -0.04], "species'_gain_of_bader_electrons_with_the_hole": 0.21, "correction_for_the_hole's_images_already_included_eV": 2.64}}, {"line": "Cl 2p3/2", "atom": "Cl3", "which_is": "Cl in Cl3Ge, bonded to Ge", "atoms_like_it_with_itself": 3, "bond_lengths_ang": {"Ge": [2.15]}, "height_over_the_clean_face's_outermost_heavy_atom_ang": 3.2, "binding_energy_eV": {"r²SCAN": 203.65, "HSE06": 203.66, "PBEsol": 203.63}, "shifts": [{"from": "free GeCl4's Cl bonded to Ge", "eV": {"r²SCAN": -2.87, "HSE06": -2.87, "PBEsol": -2.88}, "initial-state_part_in_r²SCAN_eV": -1.17, "final-state_part_in_r²SCAN_eV": -1.7}], "in_r²SCAN": {"bader_charge_without_and_with_the_hole_e": [-0.52, 0.11], "species'_gain_of_bader_electrons_with_the_hole": 0.33, "range_of_the_like_atoms'_initial-state_shifts_from_this_one_eV": [-0.08, 0.03], "correction_for_the_hole's_images_already_included_eV": 2.96}}, {"line": "Si 2p3/2", "atom": "Si4", "which_is": "surface Si bonded to H and 2 Si, and to Cl of the species", "atoms_like_it_with_itself": 1, "bond_lengths_ang": {"H": [1.49], "Si": [2.33, 2.36], "species Cl": [2.08]}, "height_over_the_clean_face's_outermost_heavy_atom_ang": 0.0, "binding_energy_eV": {"r²SCAN": 105.0, "HSE06": 105.06, "PBEsol": 104.98}, "shifts": [{"from": "the substrate's own line", "eV": {"r²SCAN": 1.15, "HSE06": 1.15, "PBEsol": 0.99}, "initial-state_part_in_r²SCAN_eV": 0.67, "final-state_part_in_r²SCAN_eV": 0.48}], "in_r²SCAN": {"bader_charge_without_and_with_the_hole_e": [1.13, 0.18], "correction_for_the_hole's_images_already_included_eV": 2.47}}, {"line": "Si 2p3/2", "atom": "Si5", "which_is": "surface Si bonded to H and 2 Si, and to Ge of the species", "atoms_like_it_with_itself": 1, "bond_lengths_ang": {"H": [1.5], "Si": [2.34, 2.37], "species Ge": [2.41]}, "height_over_the_clean_face's_outermost_heavy_atom_ang": 0.0, "binding_energy_eV": {"r²SCAN": 104.39, "HSE06": 104.46, "PBEsol": 104.45}, "shifts": [{"from": "the substrate's own line", "eV": {"r²SCAN": 0.54, "HSE06": 0.55, "PBEsol": 0.46}, "initial-state_part_in_r²SCAN_eV": 0.33, "final-state_part_in_r²SCAN_eV": 0.21}], "in_r²SCAN": {"bader_charge_without_and_with_the_hole_e": [0.72, -0.46], "correction_for_the_hole's_images_already_included_eV": 2.56}}], "agreement_of_the_functionals": {"shifts_whose_sign_they_agree_on": 5, "shifts_whose_sign_they_disagree_on": 0, "their_mean_span": "0.07 eV, or 3% of the shifts' mean size"}, "clean_face's_top_atoms'_binding_energies_in_r²SCAN_eV": ["Si bonded to H and 3 Si, 0.0 Å deep: 104.12", "Si bonded to 4 Si, 1.2 Å deep: 103.87"], "structure": {"about": "In Å, with z along the outward normal. The atoms with lines are numbered, and the rest of the species and the slab's nearest atoms follow.", "cell_ang": [[10.872, 0.0, 0.0], [0.0, 10.872, 0.0], [0.0, 0.0, 23.0]], "atoms": ["Ge1 0.00 0.00 0.00", "Cl2 1.54 -2.88 -0.68", "Cl3 1.97 -0.02 0.86", "Si4 2.62 -3.48 -2.35", "Si5 -0.41 -0.25 -2.36", "Cl -1.22 -1.29 1.21", "Cl -0.63 2.03 0.42", "H 3.64 -4.42 -1.82", "H -1.50 0.77 -2.32", "Si 1.10 -4.66 -3.67", "Si 1.24 0.83 -3.62", "Si 3.82 -1.85 -3.56", "Si -1.50 -1.98 -3.54", "H -3.11 2.31 -1.00", "H 2.66 2.16 -1.01", "H -0.28 -5.89 -0.99", "H -2.78 -3.46 -0.94", "Si -0.19 2.22 -4.90", "Si -2.93 -0.57 -4.85"]}, "run_times": ["the ground state of a slab in VASP, in PBEsol and then r²SCAN, with its answer to a field (85 atoms): 616 s on 16 vCPUs (AMD EPYC).", "the ground state of a slab in VASP, in PBEsol and then r²SCAN and then HSE06 (85 atoms): 447 s on 16 vCPUs (AMD EPYC).", "a core hole of a slab in VASP, in PBEsol and then r²SCAN, 5 runs (85 atoms): 183 to 298 s each on 16 vCPUs (AMD EPYC).", "a core hole of a slab in VASP, in PBEsol and then r²SCAN and then HSE06, 5 runs (85 atoms): 293 to 469 s each on 16 vCPUs (AMD EPYC, Intel Xeon)."]}